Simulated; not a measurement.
{"formula": "KZr(HPO4)(PO4)", "space_group": "P2/c", "property": "point defect", "of": {"defect": "interstitial H"}, "method": {"name": "HSE06 supercell at one k-point, with the atoms held where r²SCAN left them after a search in PBEsol, and corrected for its size", "program": "VASP 6.6.1, with our DFT code for the band gap and the permittivities, and pydefect 0.10.1 for the correction", "known_error": "Hydrogen's levels were 0.09 eV from measured ones on average in eight semiconductors, though in wide gaps it came out deep where a shallow state is also seen."}, "notes": ["Only its likeliest places were calculated, so a lower one may have been missed. Only the nearest neighbours are listed, so longer bonds may be left out.", "The remaining notes are on the crystal's structure and ground state.", "The gap in r²SCAN is typically 20 to 30% too narrow, by our tests."], "caution": "Some of these results are doubtful; see the notes after them.", "structure": {"cell": {"a": 9.278, "b": 5.382, "c": 16.589, "beta": 114.28}, "sites": [["K", "2e", 0, 0.0244, 0.25], ["K", "2f", 0.5, 0.9381, 0.25], ["Zr", "4g", 0.2527, 0.2256, 0.4982], ["H", "4g", 0.2528, 0.4634, 0.2425], ["P", "4g", 0.1627, 0.2733, 0.111], ["P", "4g", 0.3347, 0.2747, 0.8847], ["O", "4g", 0.0126, 0.2408, 0.4098], ["O", "4g", 0.1942, 0.4925, 0.5698], ["O", "4g", 0.2263, 0.0418, 0.0839], ["O", "4g", 0.254, 0.296, 0.7846], ["O", "4g", 0.2548, 0.2913, 0.2142], ["O", "4g", 0.2639, 0.0554, 0.9161], ["O", "4g", 0.3126, 0.4857, 0.4285], ["O", "4g", 0.4874, 0.2223, 0.5865]], "relaxed_in": "r²SCAN", "starting_structure": "a calculated one from the Materials Project"}, "values": {"host_band_gap_eV": 6.18, "stable_charges": [1, -1], "transition_levels": [{"charges": "+1/-1", "above_valence_band_eV": 4.16, "below_conduction_band_eV": 2.02}]}, "ground_state": {"method": "r²SCAN", "program": "our DFT code", "energy_above_hull_meV_per_atom": 5, "magnetic_order": "none"}, "notes_on_the_results": {"notes": ["Charges from +1 to −1 were calculated, in a supercell of 104 atoms whose images lie 10.7 Å apart. There, at one mean-value k-point, away from Γ, VASP relaxed about 14 defect structures with PBEsol, and then, with r²SCAN, the best at each charge that the defect held. A relaxation stops, often at its first step in the second functional, once it is predicted to gain under 4 meV more in the first or 8 meV in the second, and that gain is counted. One that runs out of steps may have up to 50 meV left. The size correction (after Kumagai and Oba) uses a static permittivity of 7.7 to 8.5 by axis.", "VASP then ran HSE06 on four of the defect's structures and on the perfect cell, with the atoms held. Those are the states that were stable in r²SCAN or might become so, and the hybrid hasn't tested any other charge. The valence-band top is the perfect cell's highest level, moved by r²SCAN's step from its k-point to the true top, and the gap of 6.2 eV is HSE06's by our DFT code.", "As the Fermi level rises through the gap, the defect's charge goes from +1 to −1. (+1/−1) lies 4.16 eV above the valence-band top and 2.02 eV below the conduction-band bottom. It takes more than one electron at once (negative U), and there the charge 0 lies 1.49 eV higher.", "Counting from the valence-band top, the study from r²SCAN's energies, in the same gap, has (+1/−1) at 4.00 eV.", "At a charge of +1, it has 1 O at 1.01 Å. At a charge of −1, it has 1 H at 0.77 Å, and one H atom has moved 1.9 Å towards it.", "HSE06 often makes so wide a gap too narrow, by a few tenths of an eV or, in the widest, by over 2 eV, so levels may lie further from one edge or both than is given, and one just inside the true gap may be missed.", "At −1 the search also started from H₂, which this H may form by taking one of the host's protons. Where that left a charge with several likely forms, r²SCAN relaxed each, and chose among them. A lower form that none of the starts leads to isn't ruled out."]}, "run_times": {"this_property": ["Our DFT code, r²SCAN single point (52 atoms, 12 k-points): 11 s on 16 vCPUs (AMD EPYC).", "Our DFT code, HSE06 single point with band energies (52 atoms, 8 k-points, bands at 3 k-points): 2.7 min on 32 vCPUs (AMD EPYC).", "Our DFT code, r²SCAN single point with band energies (52 atoms, 30 k-points, bands at 4 k-points): 17 s on 16 vCPUs (AMD EPYC).", "Our DFT code, r²SCAN DFPT Γ-point phonons, permittivity and Born charges with their ground state (52 atoms, 12 k-points, further k-points of its own for the field's response): 2.7 min on 16 vCPUs (AMD EPYC).", "pydefect, finite-size charge corrections, 24 runs: 2 to 4 s each on 4 vCPUs, summing to 65 s.", "Its runs, timed or not, include those on the perfect crystal, and the semilocal search for the defect's structures."]}}